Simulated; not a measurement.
{"formula": "RbCdAuSe2", "space_group": "Cmme", "property": "spin–orbit splittings at the band edges", "method": {"name": "r²SCAN with spin–orbit coupling", "program": "dft", "known_error": "In our tests on 11 semiconductors with no atom heavier than tellurium, r²SCAN's split-off energies were typically 5% under the measured ones (in Carrier and Wei, arXiv:cond-mat/0403409), while its gaps are usually too narrow, and its spin splittings have had only one test against measurement (Sakano et al., arXiv:1205.3005)."}, "notes": ["The bands, and so the gap, were made self-consistent with spin–orbit coupling, with no atom moved.", "The crystal has an inversion, which with time reversal keeps every level twofold, so no band's spins are split.", "Coordinates of k are in the reciprocal axes of the conventional cell.", "The remaining notes are on the crystal's structure and ground state.", "The gap in r²SCAN+rVV10 is typically 20 to 30% too narrow, by our tests."], "structure": {"cell": {"a": 6.567, "b": 14.188, "c": 6.124}, "sites": [["Rb", "4g", 0, 0.25, 0.2732], ["Cd", "4a", 0.25, 0, 0], ["Au", "4d", 0, 0, 0.5], ["Se", "8m", 0, 0.1196, 0.7842]], "relaxed_in": "r²SCAN+rVV10", "starting_structure": "a calculated one, made by putting other elements into a structure from the Materials Project or the Crystallography Open Database and relaxing it with the learned potential PET-OMat"}, "values": {"r²SCAN_gap_without_the_coupling_eV": 2.11, "r²SCAN_gap_with_the_coupling_eV": 2.04, "valence_top_at": "zone-boundary point k = (0, 1, 0.5)", "conduction_bottom_at": "near k = (0, 0, 0.04)", "valence_spin_splitting_meV": 0, "valence_spin_splitting_coefficient_α_eV_Å": 0, "conduction_spin_splitting_meV": 0, "conduction_spin_splitting_coefficient_α_eV_Å": 0}, "ground_state": {"method": "r²SCAN+rVV10", "program": "dft", "energy_above_hull_meV_per_atom": 0, "magnetic_order": "none"}, "notes_on_the_results": {"notes": ["Without the coupling, neither edge is a threefold level that lies clear of the other bands, so no split-off energy is given."]}, "run_times": {"this_property": ["r²SCAN single point, 2 runs (10 atoms): 13 s (36 k-points) and 27 s (144 k-points) on 4 vCPUs (Intel Xeon).", "r²SCAN single point with band energies, 2 runs (10 atoms, 36 k-points): 15 s (bands at 19 k-points) and 27 s (bands at 64 k-points) on 4 vCPUs (Intel Xeon).", "r²SCAN+SOC single point with band energies (10 atoms, 36 k-points, with a search for the band edges over many further k-points): 17 s on 16 vCPUs (AMD EPYC).", "Together these used 10 vCPU-minutes."]}}